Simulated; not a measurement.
{"formula": "GaS", "space_group": "P6_3/mmc", "property": "electric field gradients and quadrupole couplings", "method": {"name": "r²SCAN+rVV10", "program": "dft", "known_error": "In our tests on 74 crystals, 83 quadrupole couplings of various elements lay typically 10% from the measured ones, and within 25% four times in five, though small ones can be far off."}, "notes": ["The gradients are for atoms at rest. Vzz is the tensor's principal value of largest size. A coupling is the size of eQVzz/h, for the isotope's tabulated quadrupole moment Q (Stone, IAEA, INDC(NDS)-0833, 2021).", "The remaining notes are on the crystal's structure and ground state.", "The gap in r²SCAN+rVV10 is typically 20 to 30% too narrow, by our tests."], "values": {"sites": {"Ga": {"Vzz_1e21_V_per_m2": -8.47, "asymmetry": 0.0, "Vzz_axis": "along c (towards a neighbouring Ga)", "isotope": "69Ga", "quadrupole_coupling_size_MHz": 35.0, "highest_NQR_line_MHz": 17.5}, "S": {"Vzz_1e21_V_per_m2": -5.67, "asymmetry": 0.0, "isotope": "33S", "quadrupole_coupling_size_MHz": 9.51, "highest_NQR_line_MHz": 4.76}}}, "structure": {"cell": {"a": 3.579, "c": 15.565}, "sites": [["Ga", "4f", "1/3", "2/3", 0.1717], ["S", "4f", "1/3", "2/3", 0.6029]], "relaxed_in": "r²SCAN+rVV10", "starting_structure": "a measured one from the Crystallography Open Database"}, "ground_state": {"method": "r²SCAN+rVV10", "program": "dft", "energy_above_hull_meV_per_atom": 0, "magnetic_order": "none"}, "notes_on_the_results": {"notes": ["By Löwdin's projections, Ga's p orbital along the axis of Vzz holds 0.74 electrons, and the two across it 0.51 each on average. These counts move charge from anions to cations, so they compare only between sites with like neighbours, and to about 0.03 electron. They can explain a change of tens of percent in a gradient, but no smaller one."]}, "run_times": {"this_property": ["r²SCAN+rVV10 single point with electric field gradients (8 atoms, 363 k-points): 10 s on 4 vCPUs (Intel Xeon).", "r²SCAN+rVV10 single point (8 atoms, 363 k-points): 6 s on 4 vCPUs (AMD EPYC).", "Together these used 64 vCPU-seconds."]}}